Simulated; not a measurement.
{"formula": "Ag3Sn2Ge3P6", "space_group": "I-43m", "property": "surface energy and band edges", "of": {"face": "(2 1 1)", "terminations": ["Ag, with Ge2P2 at 1.52 Å beneath it as cut", "Ag, with 2 Sn at 0.11 Å, P at 0.40 Å, 2 P at 0.52 Å and Ge2P4 at 1.56 Å beneath it as cut"]}, "method": {"name": "r²SCAN on a slab, with HSE06 for the band edges that are marked so", "program": "dft", "known_error": "In our tests on ten faces, ionisation energies were on average 0.4 eV off in HSE06 and 0.8 in r²SCAN, and up to 1.1 and 1.7 too low (MgO), and seven faces' affinities 0.3 and 0.4 eV off on average, and up to 0.9 and 1.2; the surface energy is untested."}, "notes": ["The band edges given are the crystal's own.", "Broken Ge–P bonds may be left dangling, and a face that rebonds can have a far lower energy and other band edges.", "The surface stress is rough: in our test on one face of a metal, it went from 0.8 to 1.9 N/m with the mesh and the thickness.", "The cut isn't flat, but goes round some atoms.", "The cut breaks 5.1 Ag–Sn (3.08 Å), 2.9 Ge–P (2.34 Å), 2.2 Sn–P (2.62 Å) and 1.5 Ag–P (2.60 Å) bonds per nm², besides 5.9 Ag–Ag (2.89 Å) contacts, for the two new faces together.", "The slab's two sides differ, so its energy and stress are their means, and any pair of numbers is in the order of the terminations.", "The slab is bare and stoichiometric. A learned potential (PET-OMat) chose its cut and starting positions, from which r²SCAN relaxed it, with its middle held. A reconstruction may have been missed.", "The values leave out spin–orbit coupling."], "caution": "Some of these results are doubtful; see the notes after them.", "structure": {"cell": {"a": 10.541}, "sites": [["Ag", "12e", 0.1941, 0, 0], ["Sn", "8c", 0.2064, 0.2064, 0.2064], ["Ge", "12d", 0.25, 0.5, 0], ["P", "24g", 0.1253, 0.1253, 0.6341]], "relaxed_in": "r²SCAN", "starting_structure": "a measured one from the Crystallography Open Database", "slab": {"atoms": 140, "thickness_A": 21.5, "surface_cell": {"a": 9.13, "b": 14.91, "gamma": 90.0}}}, "values": {"mean_surface_energy_J_per_m2": 0.79, "ionisation_energy_eV": [4.45, 5.15], "electron_affinity_eV": [4.13, 4.83], "ionisation_energy_hse06_eV": [4.38, 5.31], "electron_affinity_hse06_eV": [3.88, 4.81], "work_function_eV": [4.51, 5.21], "mean_tensile_surface_stress_averaged_over_directions_N_per_m": 1.2, "outer_atoms_move_out_from_slab_middle_A": [{"Ag": -0.96}, {"Ag": -0.58}]}, "ground_state": {"method": "r²SCAN", "program": "dft", "energy_above_hull_meV_per_atom": 0, "magnetic_order": "none"}, "notes_on_the_results": {"notes": ["Relaxing moves Ag atoms by up to 1.0 Å, so the values are of a face that has rearranged, and may no longer end as it was cut.", "The slab has no gap, because its faces have states of their own or charge passes between them. Moments or a larger reconstruction could open a gap and lower the energy.", "HSE06 was run on a mesh that is coarse for a slab with no gap, so its band edges are less sure.", "Another cut of this face gives 0.78 J/m², as the mean of its two sides.", "The remaining notes are on the crystal's structure and ground state.", "The ground state's band edges weren't searched for again with spin–orbit coupling, so its gap with that may be too wide.", "In r²SCAN, a gap as narrow as this crystal's is often half the real one, or less."]}, "run_times": {"this_property": ["The learned potential PET-OMat, first guess at the structure, which DFT may not use (28 atoms): 7 s on 4 vCPUs (AMD EPYC).", "The learned potential PET-OMat, screening and relaxations of candidate slabs, 4 runs: from 98 s (at most 128 atoms, 1 face) to 5.5 min (at most 128 atoms, 6 faces) on 16 vCPUs (AMD EPYC), summing to 13 min.", "r²SCAN single point, 29 runs: from 21 s (56 atoms, 4 k-points, cell with vacuum) to 13 min (168 atoms, 18 k-points, cell with vacuum) on 16 vCPUs, summing to 98 min.", "r²SCAN single point, 6 runs (28 atoms): from 48 s (64 k-points) to 9.2 min (384 k-points) on 4 vCPUs, summing to 25 min.", "r²SCAN relaxation in a fixed cell, 14 runs (cell with vacuum): from 60 s (56 atoms, 9 k-points, 7 steps) to 11 min (140 atoms, 12 k-points, 9 steps) on 16 vCPUs, summing to 48 min.", "HSE06 single point with band energies (28 atoms, 3×3×3 k-mesh, bands at 4 k-points): 56 s on 32 vCPUs (AMD EPYC).", "r²SCAN single point with band energies, 2 runs (28 atoms, bands at 1 k-point): 12 s (3×3×3 k-mesh) and 13 s (32 k-points) on 4 vCPUs (AMD EPYC).", "r²SCAN single point with band energies (84 atoms, 16 k-points, bands at 14 k-points, cell with vacuum): 3.5 min on 16 vCPUs (AMD EPYC).", "HSE06 single point, 5 runs (cell with vacuum): from 2.6 min (56 atoms, 4 k-points) to 14 min (84 atoms, 6 k-points) on 16 vCPUs (AMD EPYC), summing to 38 min.", "Together these used 56 vCPU-hours.", "These runs were for 7 cuts of its faces together."]}}